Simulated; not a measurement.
{"material": "amorphous SiO₂/largely crystalline HfO₂ with an oxide layer of 75% Ca and 25% Zr", "family": "dipole layers between amorphous silica and largely crystalline hafnia", "design": {"dopant": "Ca", "codopant": "Zr", "share": 25}, "added_cations_1e14_per_cm2": {"Ca": 5.44, "Zr": 1.81}, "method": "Learned potentials made this structure. NEP89 quenched the two films, and PET-MAD relaxed them, and then, with every mass set to 25 u, melted the middle of the stack at 5000 K, held it at 3200 K for 4.5 ps, cooled it to 1400 K in 9 ps and then to 100 K, and relaxed it. r²SCAN at 500 eV (PAW, Γ point, dipole correction) then relaxed it for up to 12 steps, towards 0.12 eV/Å. Atoms tagged 0 stayed where the potentials put them, and those tagged 2 moved as one body. The undoped stacks' and crystalline oxides' values were calculated beforehand in the DFT code, with the same PAW files. A threshold shift is the vacuum step of a blank, which is the same stack with a layer of HfO₂, less this stack's.", "check_against_measurements": "This method missed its check: for six elements, differences between mean shifts were 0.32 V off, where 0.25 was allowed and predicting no change gives 0.44. That supports a large change's direction, and not its size. The other quantities are unchecked. No measured shift was compared for Ca. No measured shift was compared for Zr.", "limits": "There is no silicon channel, gate metal or fixed charge, and the layer was put at the interface by hand. The potentials have no explicit long-range electrostatics. PET-MAD's energies favour large dipoles more than r²SCAN's do, so it probably exaggerates differences between layers. The slab's free faces can set its gap. The melt's height is fixed by an assumed volume for each oxide, which the added thickness mostly repeats.", "note": "This is one small glass. Its step scatters from glass to glass by 0.6 to 1.2 V, depending on the layer, so only the mean of many is a prediction. A state's shares are as the DFT code divides it among the atoms, and another division would give other shares.", "zero_of_the_shifts": "The blank only adds HfO₂ to HfO₂, which should shift nothing, yet its vacuum step lies 0.26 ± 0.05 V from that of the stack with no layer, for an unknown cause. So the zero of these shifts is unsure by about that much, and those from the blank were mostly more negative than the measured ones.", "threshold_shift_of_all_cells_V": {"mean": -0.646, "standard_error": 0.07, "cells": 127, "mean_from_the_stack_with_no_layer": -0.382}, "r2SCAN": {"vacuum_step_hafnia_less_silica_eV": -0.504, "slab_gap_eV": 4.266, "highest_filled_state_shares": {"O": 0.94, "Si": 0.0, "Hf": 0.05, "Ca": 0.01, "Zr": 0.0}, "lowest_empty_state_shares": {"O": 0.45, "Si": 0.04, "Hf": 0.12, "Ca": 0.12, "Zr": 0.28}, "threshold_shift_V": -1.119, "largest_force_left_eV_per_angstrom": 0.108, "dopants": {"Ca": {"effective_coordination_number": 5.09, "oxygen_bond_angstrom": 2.359, "share_of_its_oxygens_on_Si": 0.56, "share_of_its_oxygens_on_Hf": 0.4}, "Zr": {"effective_coordination_number": 4.83, "oxygen_bond_angstrom": 2.061, "share_of_its_oxygens_on_Si": 0.38, "share_of_its_oxygens_on_Hf": 0.5}}, "Si_O_Si_bridges": 42, "oxygens_on_one_Si": 12, "O_O_bonds": 0}, "structure_from_the_learned_potentials": {"cell_angstrom": [10.5, 10.5, 28.0], "elements": "O Si O Si O O O Si Si Si Si O O O O O O O Si O O O O O O O O Si Si O O O Si Si Si Si O O O O O Si O Si Si O O Si O O O Si Si Si O O Si O O O O O O O O O O Si Si O O Si O O O O Hf O Hf O Hf O O O O O O O Hf O O O O Hf O Hf Hf Hf Hf Hf O O O O O O O O Hf Hf O O O O O O O O Hf Hf O O Hf O Hf O O Hf O Hf O Hf O O Hf O Hf O Hf Hf O Hf O O O Ca O O Ca O Zr Ca Zr Ca O O O O O Ca Ca O", "tags": "111000110111011110001100110111010010110011110001111000000001000001000001122112111111121221121221221122221211112111222112122222222112112122121122111111111111111111", "positions_angstrom": [[8.51, 6.343, 11.712], [3.716, 2.84, 12.876], [6.585, 2.069, 9.926], [8.991, 2.382, 6.12], [5.299, 9.043, 7.019], [9.316, 6.219, 5.034], [1.214, 9.47, 13.385], [7.812, 1.758, 15.21], [4.609, 7.704, 7.602], [1.443, 3.826, 11.074], [5.267, 1.561, 10.84], [5.182, 8.003, 17.275], [9.418, 9.768, 7.382], [3.639, 1.693, 10.291], [7.345, 5.18, 9.703], [3.304, 7.298, 11.406], [4.072, 5.389, 9.452], [3.86, 3.095, 7.908], [1.38, 1.75, 6.479], [6.755, 5.609, 5.027], [0.605, 2.537, 11.375], [4.626, 7.853, 9.193], [10.026, 8.776, 5.033], [5.055, 3.831, 5.768], [5.431, 0.107, 11.492], [9.066, 0.906, 9.519], [8.08, 2.36, 7.474], [4.388, 6.749, 10.365], [10.019, 6.287, 11.108], [0.198, 7.604, 11.819], [10.437, 7.407, 7.232], [4.331, 3.388, 14.296], [5.292, 5.45, 5.7], [2.692, 6.386, 6.051], [2.672, 0.947, 9.201], [8.342, 5.941, 8.66], [5.816, 6.609, 11.164], [9.806, 5.964, 9.514], [0.071, 2.704, 6.392], [8.96, 0.892, 5.416], [1.966, 4.02, 9.533], [10.357, 8.942, 12.717], [0.628, 5.191, 11.599], [10.29, 10.489, 10.158], [9.948, 10.167, 5.883], [8.339, 5.241, 7.219], [8.464, 3.611, 5.201], [7.644, 1.433, 8.804], [1.462, 0.21, 10.083], [9.908, 10.246, 11.736], [2.71, 3.975, 12.198], [4.161, 2.634, 6.385], [5.199, 0.071, 7.534], [8.218, 5.172, 5.6], [0.951, 0.298, 5.881], [2.693, 2.35, 5.714], [10.4, 7.28, 5.601], [2.547, 5.174, 7.144], [3.906, 0.121, 8.512], [10.22, 8.954, 9.582], [8.208, 7.57, 8.501], [5.4, 6.366, 7.067], [3.919, 6.022, 5.017], [6.625, 0.3, 8.242], [1.715, 1.569, 8.042], [5.07, 2.71, 11.977], [4.995, 1.237, 6.408], [9.597, 8.398, 8.232], [3.162, 4.442, 8.472], [3.12, 7.67, 6.945], [1.366, 6.71, 5.199], [7.097, 5.63, 11.283], [4.608, 6.095, 13.866], [1.824, 9.777, 22.979], [1.825, 6.28, 22.983], [0.169, 1.337, 17.212], [6.513, 6.216, 17.584], [1.823, 2.777, 22.979], [6.711, 9.83, 17.472], [0.206, 4.434, 17.309], [4.004, 1.002, 18.762], [1.017, 7.861, 17.841], [0.232, 2.769, 19.341], [5.45, 6.284, 19.318], [5.473, 1.002, 17.312], [4.23, 4.53, 20.97], [6.561, 6.276, 15.513], [9.479, 4.535, 20.968], [2.975, 8.028, 22.555], [5.438, 9.739, 19.257], [0.187, 9.918, 19.338], [9.483, 8.027, 20.97], [5.334, 4.487, 17.275], [2.972, 1.028, 22.552], [6.75, 1.03, 21.166], [1.447, 6.193, 16.882], [0.389, 9.778, 21.45], [5.64, 6.279, 21.454], [3.941, 8.076, 18.934], [9.739, 8.206, 18.731], [9.476, 1.034, 20.967], [1.504, 4.53, 21.165], [9.516, 9.782, 22.918], [9.514, 2.782, 22.919], [8.101, 7.437, 17.645], [9.517, 6.279, 22.925], [2.857, 1.332, 16.964], [2.937, 6.345, 18.691], [1.511, 2.795, 17.638], [9.493, 4.412, 18.883], [6.754, 4.531, 21.164], [9.694, 9.225, 16.708], [10.228, 6.252, 19.343], [8.163, 9.855, 18.808], [4.226, 1.029, 20.969], [7.076, 6.279, 22.982], [4.266, 9.78, 22.927], [2.672, 4.41, 17.1], [6.724, 2.887, 17.705], [8.221, 1.03, 22.551], [2.957, 9.755, 18.641], [4.266, 6.277, 22.923], [8.226, 8.028, 22.554], [1.509, 8.029, 21.163], [2.972, 4.527, 22.553], [7.073, 2.781, 22.98], [6.756, 8.028, 21.165], [5.636, 2.78, 21.453], [7.075, 9.778, 22.98], [9.415, 0.987, 18.716], [8.214, 2.611, 19.015], [5.637, 9.778, 21.454], [7.78, 4.74, 17.922], [10.396, 6.628, 15.592], [0.387, 2.78, 21.45], [6.566, 1.038, 14.476], [8.224, 4.53, 22.553], [1.501, 1.029, 21.163], [3.934, 4.54, 18.758], [0.389, 6.28, 21.454], [5.414, 2.782, 19.273], [8.866, 7.929, 15.605], [4.231, 8.035, 20.972], [4.263, 2.779, 22.922], [9.185, 1.745, 14.446], [4.396, 1.136, 15.186], [2.892, 2.762, 19.126], [6.854, 4.66, 12.554], [3.308, 9.737, 12.23], [7.89, 1.176, 16.837], [5.956, 4.643, 14.319], [0.488, 1.382, 13.251], [4.744, 7.616, 15.186], [6.779, 9.777, 13.284], [9.063, 8.708, 13.679], [6.972, 8.969, 15.63], [2.824, 7.095, 15.629], [7.104, 3.256, 15.588], [2.966, 1.454, 13.255], [2.395, 6.256, 13.141], [1.358, 9.93, 16.987], [4.548, 9.25, 14.126]]}, "structure_after_r2SCAN": {"cell_angstrom": [10.5, 10.5, 28.0], "elements": "O Si O Si O O O Si Si Si Si O O O O O O O Si O O O O O O O O Si Si O O O Si Si Si Si O O O O O Si O Si Si O O Si O O O Si Si Si O O Si O O O O O O O O O O Si Si O O Si O O O O Hf O Hf O Hf O O O O O O O Hf O O O O Hf O Hf Hf Hf Hf Hf O O O O O O O O Hf Hf O O O O O O O O Hf Hf O O Hf O Hf O O Hf O Hf O Hf O O Hf O Hf O Hf Hf O Hf O O O Ca O O Ca O Zr Ca Zr Ca O O O O O Ca Ca O", "tags": "111000110111011110001100110111010010110011110001111000000001000001000001122112111111121221121221221122221211112111222112122222222112112122121122111111111111111111", "positions_angstrom": [[8.499, 6.341, 11.654], [3.644, 2.741, 12.761], [6.601, 2.104, 9.89], [8.991, 2.382, 6.12], [5.299, 9.043, 7.019], [9.316, 6.219, 5.034], [1.213, 9.377, 13.357], [7.852, 1.572, 14.816], [4.609, 7.704, 7.602], [1.371, 3.751, 10.984], [5.265, 1.586, 10.761], [5.217, 7.796, 16.867], [9.418, 9.768, 7.382], [3.645, 1.786, 10.208], [7.316, 5.181, 9.651], [3.268, 7.235, 11.345], [4.114, 5.345, 9.446], [3.86, 3.095, 7.908], [1.38, 1.75, 6.479], [6.755, 5.609, 5.027], [0.566, 2.416, 11.14], [4.623, 7.834, 9.191], [10.026, 8.776, 5.033], [5.055, 3.831, 5.768], [5.387, 0.089, 11.299], [9.074, 0.896, 9.492], [8.08, 2.36, 7.474], [4.395, 6.708, 10.349], [10.009, 6.23, 11.067], [0.266, 7.536, 11.706], [10.437, 7.407, 7.232], [4.232, 3.196, 14.208], [5.292, 5.45, 5.7], [2.692, 6.386, 6.051], [2.689, 0.965, 9.182], [8.342, 5.941, 8.66], [5.833, 6.626, 11.146], [9.806, 5.925, 9.474], [0.071, 2.704, 6.392], [8.96, 0.892, 5.416], [1.93, 4.061, 9.482], [10.394, 8.88, 12.596], [0.535, 5.072, 11.569], [10.338, 10.515, 10.106], [9.948, 10.167, 5.883], [8.339, 5.241, 7.219], [8.464, 3.611, 5.201], [7.651, 1.435, 8.793], [1.527, 0.153, 10.043], [9.985, 10.219, 11.668], [2.602, 3.86, 12.136], [4.161, 2.634, 6.385], [5.199, 0.071, 7.534], [8.218, 5.172, 5.6], [0.951, 0.298, 5.881], [2.693, 2.35, 5.714], [10.4, 7.28, 5.601], [2.547, 5.174, 7.144], [3.906, 0.121, 8.512], [10.258, 8.967, 9.55], [8.208, 7.57, 8.501], [5.4, 6.366, 7.067], [3.919, 6.022, 5.017], [6.625, 0.3, 8.242], [1.715, 1.569, 8.042], [5.05, 2.705, 11.923], [4.995, 1.237, 6.408], [9.597, 8.398, 8.232], [3.162, 4.442, 8.472], [3.12, 7.67, 6.945], [1.366, 6.71, 5.199], [7.093, 5.604, 11.23], [4.565, 5.868, 13.615], [1.874, 9.597, 22.485], [1.875, 6.099, 22.49], [0.237, 1.133, 16.694], [6.554, 6.028, 17.167], [1.872, 2.597, 22.486], [6.756, 9.623, 17.062], [0.238, 4.217, 16.794], [4.032, 0.796, 18.289], [1.097, 7.73, 17.399], [0.296, 2.571, 18.836], [5.453, 6.073, 18.849], [5.532, 0.811, 16.884], [4.279, 4.35, 20.476], [6.662, 6.121, 15.104], [9.528, 4.355, 20.475], [3.024, 7.848, 22.061], [5.461, 9.547, 18.787], [0.246, 9.752, 18.853], [9.532, 7.847, 20.476], [5.39, 4.319, 16.751], [3.021, 0.848, 22.058], [6.799, 0.85, 20.672], [1.479, 6.009, 16.532], [0.438, 9.597, 20.956], [5.689, 6.099, 20.96], [3.918, 7.878, 18.467], [9.811, 8.037, 18.274], [9.525, 0.854, 20.473], [1.554, 4.35, 20.671], [9.565, 9.601, 22.424], [9.563, 2.602, 22.426], [8.133, 7.247, 17.251], [9.566, 6.099, 22.432], [2.91, 1.128, 16.488], [2.938, 6.128, 18.273], [1.572, 2.591, 17.15], [9.557, 4.21, 18.393], [6.803, 4.35, 20.67], [9.698, 8.991, 16.273], [10.334, 6.05, 18.81], [8.216, 9.665, 18.375], [4.275, 0.849, 20.476], [7.126, 6.099, 22.489], [4.316, 9.6, 22.434], [2.719, 4.234, 16.645], [6.791, 2.694, 17.281], [8.27, 0.85, 22.058], [2.986, 9.57, 18.137], [4.316, 6.097, 22.429], [8.275, 7.848, 22.06], [1.558, 7.848, 20.67], [3.021, 4.347, 22.06], [7.122, 2.601, 22.487], [6.806, 7.848, 20.672], [5.685, 2.6, 20.96], [7.124, 9.598, 22.486], [9.484, 0.785, 18.21], [8.29, 2.417, 18.549], [5.686, 9.598, 20.961], [7.819, 4.558, 17.508], [10.493, 6.474, 15.133], [0.436, 2.6, 20.957], [6.621, 0.863, 14.064], [8.273, 4.35, 22.059], [1.55, 0.848, 20.669], [3.987, 4.338, 18.28], [0.438, 6.1, 20.96], [5.449, 2.639, 18.793], [8.854, 7.657, 15.224], [4.281, 7.855, 20.479], [4.312, 2.599, 22.428], [9.224, 1.615, 14.072], [4.464, 0.874, 14.808], [2.938, 2.564, 18.646], [6.88, 4.538, 12.393], [3.275, 9.608, 11.98], [7.943, 0.957, 16.414], [5.896, 4.426, 14.119], [0.573, 1.311, 13.087], [4.816, 7.464, 14.806], [6.806, 9.588, 12.914], [9.026, 8.584, 13.396], [6.943, 8.758, 15.211], [2.876, 6.983, 15.325], [7.173, 3.059, 15.211], [2.947, 1.306, 13.004], [2.276, 6.182, 13.074], [1.41, 9.702, 16.365], [4.551, 9.103, 13.775]]}, "run_times": ["melt and quench of 2 cells with the learned potential PET-MAD, 64 runs (162 atoms): 1,955 to 5,903 s each on 4 vCPUs (AMD EPYC, Intel Xeon).", "r²SCAN relaxation, 127 runs (162 atoms): 81 to 926 s each on 16 vCPUs (AMD EPYC, Intel Xeon).", "HSE06 single point, 4 runs (162 atoms): 489 to 983 s each on 16 vCPUs (AMD EPYC, Intel Xeon)."]}